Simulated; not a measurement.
{"formula": "Gd4Al4O11", "space_group": "Pm", "property": "band gap and magnetic moments under pressure", "method": {"name": "r²SCAN, from cells of slightly less and more volume with the shape and atoms relaxed, at 0 K", "program": "dft", "known_error": "In our tests of r²SCAN on nine mostly stiff crystals without moments, the gap's dE/d ln V was on average 1.0 eV from the measured one and its dE/dP 7 meV per GPa, though a soft crystal's error per GPa can be many times that, and those tests say nothing of a magnet's slopes."}, "notes": ["The remaining notes are on the crystal's structure and ground state.", "The gap in r²SCAN is typically 20 to 30% too narrow, by our tests.", "r²SCAN can choose the wrong magnetic order, or give one to a crystal that really has none."], "values": {"gap_slope_with_pressure_meV_per_GPa": 6.1, "gap_slope_with_log_volume_eV": -1.1, "least_direct_gap_slope_with_log_volume_eV": -1.04, "log_moment_slope_with_log_volume": 0.02, "hydrostatic_bulk_modulus_GPa": 180}, "structure": {"cell": {"a": 5.243, "b": 7.415, "c": 5.298, "beta": 90.17}, "sites": [["Gd", "1a", 0, 0, 0], ["Gd", "1a", 0.4848, 0, 0.5013], ["Gd", "1b", 0.4994, 0.5, 0.5746], ["Gd", "1b", 0.9855, 0.5, 0.0781], ["Al", "2c", 0.4931, 0.2511, 0.0383], ["Al", "2c", 0.9919, 0.2515, 0.5392], ["O", "1a", 0.5633, 0, 0.0547], ["O", "1a", 0.9211, 0, 0.5516], ["O", "1b", 0.422, 0.5, 0.0233], ["O", "2c", 0.2094, 0.2144, 0.2553], ["O", "2c", 0.2766, 0.2126, 0.7536], ["O", "2c", 0.7098, 0.2891, 0.3228], ["O", "2c", 0.7767, 0.2862, 0.823]], "relaxed_in": "r²SCAN", "starting_structure": "a calculated one from the Open Quantum Materials Database"}, "ground_state": {"method": "r²SCAN", "program": "dft", "energy_above_hull_meV_per_atom": 75, "band_gap_eV": 1.25, "magnetic_order": "ferrimagnetic"}, "notes_on_the_results": {"notes": ["With 2% less and more volume (steps of 0.02 in ln V), and the shape and atoms relaxed, in the same magnetic order, the pressure changes by +3.75 and −3.46 GPa, which is a bulk modulus of 180 GPa. Each 1% of volume changes a by 0.22%, b by 0.39% and c by 0.39%, and the angles too.", "The r²SCAN gap changes by +22 meV when squeezed and by −23 meV when stretched, so dE/d ln V is −1.10 eV and dE/dP is 6.1 meV per GPa.", "The least direct gap changes by +19 meV when squeezed and by −22 meV when stretched, so its dE/d ln V is −1.04 eV and its dE/dP is 5.7 meV per GPa.", "The integral of the spin density's size, which is 1.49 μB per atom, changes by −0.04% when squeezed and by +0.04% when stretched, so d ln m/d ln V is 0.02.", "The remaining notes are on the crystal's structure and ground state.", "Its opposed Gd moments are equal, as in an antiferromagnet, and it counts as ferrimagnetic only because no symmetry relates their sites."]}, "run_times": {"this_property": ["r²SCAN relaxation in a fixed cell, 7 runs (19 atoms, 200 k-points, spin-polarised): from 60 s (3 steps) to 2.6 min (5 steps) on 16 vCPUs, summing to 10 min.", "r²SCAN single point with band energies, 3 runs (19 atoms, 200 k-points, spin-polarised): from 33 s (bands at 59 k-points) to 38 s (bands at 58 k-points) on 16 vCPUs (AMD EPYC), summing to 1.8 min.", "Together these used 3.3 vCPU-hours."]}}